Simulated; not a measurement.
{"series": "on bare Cu(111): MoO₂Cl₂ loses one Cl after another, the first as it arrives from the gas", "what_changes": "the number of ligands already lost", "about": "These values are gathered from the members' own records, and the series may have further members that aren't given here. A pair of members is compared in the methods that have both. The methods disagree on it if two put it in opposite orders, each by more than any stated margin, and it's otherwise too close to tell if one is within that margin. Signs are counted likewise. A percentage is null where the mean size is within the margin. Agreement between methods doesn't show that they're right.", "quantities": [{"quantity": "the reaction energy, in eV", "methods_and_checks": [{"for": ["0"], "about": "Plane-wave PAW DFT on slabs in the DFT code, with no zero-point terms. A learned potential proposed the structures, r²SCAN+rVV10 converged them, and any other method is a single point on those. This sort of step missed our check against measurements. Against 10 barriers from the gas to the dissociation of H₂, CH₄ and NH₃ on elemental metals, derived from experiments, r²SCAN+rVV10 was off by 0.34 eV on average (55% of their mean size), and too low in 9. Of 24 differences over 0.3 eV between those cases, r²SCAN+rVV10 had the right sign in 24, and was off by 0.26 eV (35%) on average. Most of the references are for a rigid face, where ours relaxes. That of H₂ on Ru is on the way in from the gas, where ours is a later saddle. No precursor was checked. RPBE has no dispersion term, so can put a state that dispersion binds, as it does a large adsorbed molecule, far too high. The methods' agreement is therefore also counted without it."}, {"for": ["1"], "about": "Plane-wave PAW DFT on slabs in the DFT code, with no zero-point terms. A learned potential proposed the structures, r²SCAN+rVV10 converged them, and any other method is a single point on those. This sort of step hasn't been checked against measurements. Where 17 of our saddles' energies from the gas were set against experiments, mostly for small molecules on silicon and metals, r²SCAN+rVV10 was off by 0.38 eV on average (70% of their mean size), and too low in 16. On the same structures the error was 0.30 eV (55%) in rev-vdW-DF2, 0.28 eV (51%) in RPBE. RPBE has no dispersion term, so can put a state that dispersion binds, as it does a large adsorbed molecule, far too high. The methods' agreement is therefore also counted without it."}], "members": [{"member": "0", "note": "Its own record lists a doubt.", "r²SCAN+rVV10": -1.91, "rev-vdW-DF2": -1.23, "RPBE": 0.18}, {"member": "1", "r²SCAN+rVV10": 0.78, "rev-vdW-DF2": 0.87, "RPBE": 1.02}], "agreement": {"margin": 0.03, "all methods but RPBE": {"on_each_member's_sign": {"agree": 2, "disagree": 0}, "on_each_pair's_order": {"agree": 1, "disagree": 0}}, "all methods": {"on_each_member's_sign": {"agree": 1, "disagree": 1}, "on_each_pair's_order": {"agree": 1, "disagree": 0}}, "rev-vdW-DF2 against r²SCAN+rVV10": {"on_each_member's_sign": {"agree": 2, "disagree": 0}, "on_each_pair's_order": {"agree": 1, "disagree": 0}, "mean_difference": 0.385, "mean_absolute_difference_as_percent_of_the_mean_size": 28.6, "mean_absolute_difference_in_changes_between_members_as_percent_of_their_mean_size": 21.9}, "RPBE against r²SCAN+rVV10": {"on_each_member's_sign": {"agree": 1, "disagree": 1}, "on_each_pair's_order": {"agree": 1, "disagree": 0}, "mean_difference": 1.17, "mean_absolute_difference_as_percent_of_the_mean_size": 86.6, "mean_absolute_difference_in_changes_between_members_as_percent_of_their_mean_size": 68.8}}}]}